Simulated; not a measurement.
{"formula": "CsCrV2O7", "space_group": "P2/c", "property": "electronic permittivity and Born charges", "method": {"name": "HSE06 perturbation theory, with the ions held, on the structure from r²SCAN+U (U = 1 eV on Cr and 1 eV on V), in its magnetic order", "program": "dft", "known_error": "In our tests of HSE06 on 15 magnetic insulators, beside four in which it gave no value or didn't finish, the electronic permittivity was typically 6% from the measured one, and no crystal's mean error was much over 10%, except in two compounds of Eu, whose values were 20 and 51% too high."}, "notes": ["The indices and the reflectance, at normal incidence, hold well below the gap and above the vibrations, and the polarisability is by Clausius and Mossotti's relation. A single permittivity is a mean over directions, and the single index and the reflectance follow from the mean electronic permittivity. The principal indices are listed lowest first, and the birefringence is their spread.", "Tensors have x along a and y in the plane of a and b, and a Born tensor is that of the atom at its site's listed position, with a row for each direction of the field. An element's sites are numbered in the structure's order.", "The structure's stability wasn't tested in HSE06.", "The remaining notes are on the crystal's structure and ground state.", "In our tests on oxides, the gap in r²SCAN with a U missed measured ones by 0.5 eV on average, and was about as often too wide as too narrow.", "r²SCAN+U can choose the wrong magnetic order, or give one to a crystal that really has none."], "caution": "The crystal's structure or ground state is in some doubt; see the notes after the results.", "values": {"electronic_permittivity": 4.12, "refractive_index": 2.03, "principal_refractive_indices": [1.873, 2.094, 2.116], "birefringence": 0.243, "reflectance_below_the_gap": 0.116, "electronic_polarisability_Å3_per_formula_unit": 17.9, "electronic_permittivity_tensor": [[3.59, 0, -0.26], [0, 4.48, 0], [-0.26, 0, 4.3]], "born_charges_e": [{"site": "Cs", "mean": 1.56, "tensor": [[1.99, 0, 0.16], [0, 1.45, 0], [0.15, 0, 1.24]]}, {"site": "Cr", "mean": 3.2, "tensor": [[2.0, 0.04, -0.21], [0.69, 4.75, 0.41], [-0.73, -0.08, 2.85]]}, {"site": "V", "mean": 4.32, "tensor": [[3.28, 0.42, -0.7], [-0.15, 4.4, -0.01], [-0.45, 0.36, 5.29]]}, {"site": "O1", "mean": -2.19, "tensor": [[-0.95, 0, -0.01], [0, -2.72, 0], [-0.16, 0, -2.89]]}, {"site": "O2", "mean": -1.55, "tensor": [[-2.6, 0.82, 0.01], [0.93, -1.18, 0.19], [0.15, 0.07, -0.87]]}, {"site": "O3", "mean": -1.77, "tensor": [[-1.01, -0.47, 0.29], [-0.5, -2.96, 0.73], [0.31, 0.9, -1.32]]}, {"site": "O4", "mean": -2.29, "tensor": [[-1.19, -0.27, 0.44], [-0.46, -1.99, -0.2], [0.36, -0.44, -3.7]]}]}, "structure": {"cell": {"a": 8.85, "b": 4.892, "c": 6.888, "beta": 100.51}, "sites": [["Cs", "2e", 0, 0.3826, 0.25], ["Cr", "2b", 0.5, 0.5, 0], ["V", "4g", 0.3402, 0.0044, 0.1257], ["O", "2f", 0.5, 0.7145, 0.25], ["O", "4g", 0.172, 0.1192, 0.6258], ["O", "4g", 0.3083, 0.3208, 0.0244], ["O", "4g", 0.3951, 0.1588, 0.3897]], "relaxed_in": "r²SCAN+U (U = 1 eV on Cr and 1 eV on V)", "starting_structure": "a calculated one from the Materials Project"}, "ground_state": {"method": "r²SCAN+U", "program": "dft", "energy_above_hull_meV_per_atom": 14, "magnetic_order": "ferromagnetic", "kind_of_order_is_decided_in_this_method": false}, "notes_on_the_results": {"notes": ["The remaining notes are on the crystal's structure and ground state.", "The magnetic order is undecided, since the lowest states are too close to rank with confidence."]}, "run_times": {"this_property": ["HSE06 single point (22 atoms, 18 k-points, spin-polarised): 34 s on 16 vCPUs (AMD EPYC).", "HSE06 DFPT permittivity and Born charges with their ground state (22 atoms, 18 k-points, further k-points of its own for the field's response, spin-polarised): 4.8 min on 32 vCPUs (AMD EPYC).", "Together these used 2.7 vCPU-hours."]}}